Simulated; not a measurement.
{"material": "amorphous As₁₇Ge₁₁Si₁₀Se₆₂", "family": "infrared chalcogenide glasses", "design": {"base": "Se", "second": "As", "second_percent": 17, "third": "Si", "third_percent": 10, "fourth": "Ge", "fourth_percent": 11}, "nominal_atomic_percent": {"As": 17.0, "Ge": 11.0, "Se": 62.0, "Si": 10.0}, "method": "One cell of this glass, which learned potentials quenched from the melt and DFT then relaxed. One cell's values scatter about the glass's. The melts were cooled under a load, which was chosen to bring six trial glasses near their measured densities. So fast a quench leaves more disorder than a real glass has, and the composition may really crystallise or unmix. VASP then calculated the cells in r²SCAN+rVV10 at one k-point, without spin. A cell counts as relaxed if no force is over 0.15 eV/Å. A learned potential proposes how the ions follow a strain or a field, and directions in which it slides are pinned. That can leave one cell's modulus a fifth too high. The moduli are Voigt's averages, an upper bound. Neighbours are counted within 0.4 Å of the sum of their covalent radii but not across four-membered rings, and their means are over the atoms. The mean bond length averages each kind of bond's median. The formation energy is from the elements' crystals and molecules, whose runs had their own cutoff and k-meshes, with no correction. The electrons' responses are plain r²SCAN's. The spectrum is of independent electrons on a finer mesh, with the empty bands raised by HSE06's shift. Tauc's line is fitted where α is 100,000 to 400,000 per cm. The index is at 1550 nm, from that spectrum alone. The index leaves out the defects' absorption, below the Tauc gap or under 0.25 eV in r²SCAN. A nearly gapless cell's index can be a fifth from the others'.", "check_against_measurements": {"summary": "Against measurements on chalcogenide films and glasses, this method's mean error, and its root-mean-square error in a change, were: density 3% low and 4% (32 cases, and 1 with no value); Young's modulus 14% low and 20% (32 cases); index 7% high and 11% (18 cases); dielectric constant κ 4% high and 24% (8 cases, and 2 with no value); Tauc gap 22% low and 29% (27 cases). Over amorphous materials of all sorts, they were 1% high and 2% for 50 bond lengths, and 1% high and 13% for 53 coordination numbers. Between like materials the Tauc gap did no better than predicting no change. There were too few cases to judge dielectric constant κ. No formation energy or thermal conductivity was compared.", "properties": {"density": {"bar": "met", "least_change_taken_as_resolved": "10%"}, "Young's modulus": {"bar": "missed, with an error in a change of 20%, against a bar of 13% and 44% for predicting no change", "least_change_taken_as_resolved": "22%"}, "refractive index": {"bar": "missed, with an error in a change of 11%, against a bar of 3.5% and 22% for predicting no change", "least_change_taken_as_resolved": "13%"}, "mean bond length": {"bar": "missed, with an error in a change of 2.7% among films, against a bar of 2% and 22% for predicting no change", "least_change_taken_as_resolved": "4%"}, "mean coordination number": {"bar": "missed, with an error in a change of 13% (15% among films), against a bar of 10% and 69% for predicting no change", "least_change_taken_as_resolved": "17%"}}, "failed": {"Tauc gap, between like materials": "an error in a change of 29%, against a bar of 9% and 24% for predicting no change"}}, "atoms_in_the_cell": {"As": 18, "Ge": 11, "Se": 63, "Si": 10}, "density_g_per_cm3": 3.909, "youngs_modulus_gpa": 13.005, "mean_coordination": 2.588, "mean_bond_length_angstrom": 2.374, "formation_energy_ev_per_atom": -0.212, "bulk_modulus_gpa": 10.028, "shear_modulus_gpa": 5.065, "failures": [], "structure_from_the_learned_potential": {"cubic_cell_side_angstrom": 14.537, "positions_angstrom": {"As": [[7.658, 13.858, 10.768], [8.781, 8.898, 3.493], [4.904, 11.492, 9.231], [10.595, 2.089, 5.82], [0.952, 13.858, 1.515], [2.292, 13.945, 8.853], [2.192, 4.276, 3.951], [2.033, 10.656, 5.922], [11.956, 2.187, 3.739], [2.388, 2.749, 1.932], [8.579, 11.211, 4.442], [10.992, 4.429, 10.137], [7.384, 0.539, 6.688], [3.085, 10.562, 3.017], [10.424, 9.02, 6.711], [9.778, 6.789, 7.702], [13.82, 8.334, 5.651], [13.275, 12.378, 6.419]], "Ge": [[13.619, 0.668, 7.792], [8.119, 8.984, 10.521], [4.931, 0.692, 7.088], [0.155, 8.65, 13.595], [11.834, 9.077, 14.176], [2.357, 7.349, 10.968], [5.618, 11.871, 6.119], [13.687, 5.031, 4.458], [6.869, 5.997, 4.301], [9.911, 11.475, 12.52], [3.039, 10.84, 10.77]], "Se": [[11.708, 11.442, 14.055], [14.037, 3.594, 14.227], [7.681, 7.697, 8.61], [9.98, 1.629, 2.431], [0.852, 11.131, 3.814], [9.396, 12.513, 2.573], [10.025, 7.887, 0.568], [1.573, 8.325, 6.306], [5.549, 4.049, 9.155], [3.853, 13.443, 5.904], [7.766, 7.435, 12.287], [10.657, 4.36, 12.563], [4.355, 0.6, 9.384], [4.801, 2.563, 1.941], [14.324, 14.463, 5.669], [1.583, 0.39, 13.978], [1.823, 6.994, 13.277], [12.651, 9.395, 7.536], [4.69, 7.408, 10.509], [9.835, 13.716, 11.835], [4.178, 6.21, 6.774], [12.395, 13.279, 8.488], [7.072, 0.49, 4.327], [12.857, 8.394, 12.138], [0.614, 11.508, 7.645], [4.271, 10.153, 12.746], [12.16, 2.557, 7.573], [1.915, 5.407, 9.675], [13.376, 4.157, 10.435], [10.272, 9.986, 10.673], [0.378, 3.113, 5.059], [7.828, 1.775, 10.65], [2.126, 0.701, 3.131], [1.877, 12.917, 11.023], [11.23, 6.769, 9.601], [2.703, 8.774, 1.43], [0.715, 5.946, 2.946], [1.328, 9.286, 10.132], [11.606, 4.554, 3.431], [3.907, 2.595, 6.058], [3.669, 12.128, 1.26], [7.526, 2.686, 14.231], [0.779, 10.977, 13.637], [10.481, 14.21, 5.645], [13.213, 0.21, 1.391], [13.551, 8.437, 1.137], [7.433, 12.782, 7.374], [13.384, 6.157, 6.519], [7.99, 10.979, 13.83], [5.105, 5.669, 14.162], [7.286, 4.231, 5.824], [0.829, 1.332, 9.249], [6.236, 11.31, 3.921], [12.698, 1.021, 12.301], [10.939, 8.393, 4.43], [7.464, 8.045, 5.332], [4.438, 2.639, 12.544], [6.709, 10.924, 10.707], [7.96, 5.481, 2.251], [6.179, 13.923, 12.677], [4.705, 6.397, 3.355], [4.969, 9.958, 7.413], [6.369, 8.715, 1.038]], "Si": [[5.273, 4.218, 6.9], [5.383, 3.421, 14.472], [6.495, 1.625, 12.483], [2.826, 10.485, 14.445], [9.233, 14.458, 3.759], [8.143, 8.737, 14.109], [12.669, 3.31, 12.428], [4.077, 5.784, 9.04], [6.044, 6.493, 1.502], [14.031, 1.293, 14.122]]}}, "structure_relaxed_by_dft": {"cubic_cell_side_angstrom": 14.652, "positions_angstrom": {"As": [[7.684, 14.032, 10.871], [8.905, 8.938, 3.549], [4.919, 11.581, 9.34], [10.681, 1.956, 5.93], [0.934, 14.002, 1.523], [2.347, 14.05, 8.952], [2.122, 4.307, 4.055], [2.102, 10.602, 5.844], [12.06, 2.118, 3.881], [2.312, 2.832, 1.988], [8.56, 11.234, 4.495], [11.115, 4.593, 10.104], [7.382, 0.497, 6.739], [3.102, 10.756, 2.977], [10.55, 9.182, 6.781], [9.905, 6.929, 7.79], [13.912, 8.359, 5.763], [13.549, 12.393, 6.409]], "Ge": [[13.781, 0.594, 7.828], [8.214, 9.141, 10.579], [4.935, 0.67, 7.112], [0.185, 8.748, 13.65], [11.946, 9.191, 14.194], [2.429, 7.412, 11.077], [5.594, 11.954, 6.17], [13.701, 5.021, 4.682], [6.939, 6.023, 4.33], [9.976, 11.643, 12.6], [3.062, 10.904, 10.868]], "Se": [[11.794, 11.568, 14.114], [14.141, 3.614, 14.203], [7.796, 7.898, 8.629], [10.078, 1.536, 2.57], [0.838, 11.178, 3.824], [9.376, 12.543, 2.635], [10.126, 8.039, 0.516], [1.566, 8.3, 6.329], [5.581, 4.078, 9.186], [3.844, 13.547, 5.923], [7.871, 7.568, 12.322], [10.771, 4.28, 12.5], [4.417, 0.607, 9.43], [4.742, 2.713, 2.008], [14.484, 14.552, 5.693], [1.592, 0.397, 14.107], [1.886, 7.098, 13.393], [12.789, 9.56, 7.593], [4.752, 7.499, 10.52], [9.834, 13.912, 12.005], [4.149, 6.206, 6.816], [12.668, 13.245, 8.502], [7.101, 0.343, 4.372], [13.015, 8.509, 12.167], [0.804, 11.558, 7.615], [4.314, 10.212, 12.815], [12.21, 2.395, 7.725], [1.985, 5.44, 9.823], [13.49, 4.188, 10.397], [10.353, 10.172, 10.744], [0.357, 3.142, 5.262], [7.811, 1.835, 10.815], [2.093, 0.764, 3.137], [1.919, 12.998, 11.118], [11.249, 6.979, 9.766], [2.789, 8.932, 1.416], [0.559, 5.946, 3.1], [1.368, 9.324, 10.212], [11.558, 4.496, 3.817], [3.928, 2.579, 6.065], [3.66, 12.291, 1.172], [7.512, 2.63, 14.459], [0.805, 11.08, 13.692], [10.522, 14.18, 5.772], [13.311, 0.246, 1.316], [13.651, 8.546, 1.063], [7.412, 12.847, 7.421], [13.387, 6.223, 6.706], [8.05, 11.101, 13.884], [5.27, 5.744, 14.265], [7.299, 4.254, 5.865], [0.86, 1.305, 9.296], [6.196, 11.176, 4.019], [12.881, 0.983, 12.3], [11.109, 8.662, 4.47], [7.68, 8.007, 5.412], [4.45, 2.702, 12.708], [6.802, 11.084, 10.744], [8.04, 5.515, 2.28], [6.142, 14.06, 12.743], [4.815, 6.559, 3.367], [4.919, 10.069, 7.526], [6.507, 8.807, 1.024]], "Si": [[5.268, 4.224, 6.927], [5.401, 3.485, 14.64], [6.488, 1.653, 12.656], [2.86, 10.604, 14.501], [9.297, 14.471, 3.868], [8.236, 8.86, 14.159], [12.814, 3.278, 12.382], [4.12, 5.829, 9.097], [6.165, 6.589, 1.506], [14.147, 1.309, 14.158]]}}, "run_times": ["melt and quench on a learned NEP in LAMMPS, and an anneal on PET-MAD-S 1.6, 6 runs (98 to 102 atoms): 721 to 1,722 s each on 4 vCPUs (AMD EPYC, Intel Xeon).", "r²SCAN+rVV10 relaxation in VASP, 6 runs (98 to 102 atoms): 366 to 1,539 s each on 16 vCPUs (AMD EPYC, Intel Xeon).", "r²SCAN response to a field in VASP, 4 runs (98 to 102 atoms): 1,099 to 1,955 s each on 16 vCPUs (AMD EPYC, Intel Xeon).", "r²SCAN+rVV10 force constants in VASP, 4 runs (98 to 102 atoms): 401 to 888 s each on 16 vCPUs (AMD EPYC, Intel Xeon).", "r²SCAN+rVV10 elastic constants in VASP, 6 runs (98 to 102 atoms): 977 to 1,272 s each on 16 vCPUs (AMD EPYC, Intel Xeon).", "HSE06 levels in VASP, 4 runs (98 to 102 atoms): 158 to 225 s each on 16 vCPUs (AMD EPYC, Intel Xeon).", "r²SCAN optical spectrum in VASP, 4 runs (98 to 102 atoms): 585 to 1,016 s each on 16 vCPUs (AMD EPYC, Intel Xeon)."]}